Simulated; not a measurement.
{"formula": "Tl2Te3", "space_group": "Cc", "property": "relaxed structure and ground state", "method": {"name": "r²SCANh", "program": "dft", "in_general": "The crystal is relaxed with density functional theory in a plane-wave PAW code, using r²SCANh, a hybrid of r²SCAN with a tenth of exact exchange, with spin. DFT starts from a learned potential's guess (PET-MAD or PET-OMat) where that lies near the starting structure, and from the starting structure too where the guess goes far. A few collinear magnetic orders are tried wherever a moment survives, and the relaxation keeps the starting symmetry unless such an order lowers it. All this is at 0 K, for perfectly ordered crystals, without zero-point energy, spin–orbit coupling, a Hubbard U or long-range dispersion forces. Here r²SCAN relaxes each crystal first and searches its magnetic orders. r²SCANh then relaxes it again on a coarser k-mesh, and its energy is corrected to the usual mesh by the change that r²SCAN shows between the two. That leaves an error of about 2 meV per atom in an insulator, and up to 20 in a metal. Where both functionals give a crystal no moments and a gap of over 0.15 eV, and r²SCAN shows that the coarser mesh displaces its structure, that is corrected in the same way.", "caveats": ["Spin–orbit coupling, which is left out, may narrow this gap. In our tests on 202 insulators with thallium, pooled over methods from PBE and r²SCAN to hybrids and G₀W₀, it took 0.15 eV off the gap in the median, and up to 1.0."]}, "structure": {"cell": {"a": 12.124, "b": 6.85, "c": 10.515, "beta": 122.69}, "sites": [["Tl", "4a", 0, -0.0003, 0], ["Tl", "4a", 0.0737, 0.4141, 0.7521], ["Te", "4a", 0.274, 0.2393, 0.5349], ["Te", "4a", 0.2895, 0.359, 0.1423], ["Te", "4a", 0.3301, 0.0522, 0.799]], "relaxed_in": "r²SCANh", "starting_structure": "a calculated one from the Materials Project", "before_relaxation": {"space_group": "Cc", "cell": {"a": 12.097, "b": 6.817, "c": 10.457, "beta": 122.33}, "sites": [["Tl", "4a", 0, 0.005, 0], ["Tl", "4a", 0.0784, 0.4161, 0.7489], ["Te", "4a", 0.2714, 0.2302, 0.5261], ["Te", "4a", 0.2907, 0.3603, 0.1401], ["Te", "4a", 0.3293, 0.0441, 0.7971]]}}, "values": {"volume_Å3_per_atom": 36.75, "density_g_per_cm3": 7.15, "formation_energy_eV_per_atom": -0.215, "band_gap_eV": 1.05, "least_direct_gap_eV": 1.37, "magnetic_order": "none"}, "notes_on_the_results": {"notes": ["Relaxed Tl₂Te₃: space group Cc, 10 atoms in the primitive cell, 36.75 Å³ per atom, 7.15 g/cm³", "Neighbours: Tl1 has 7 Te at 3.35 to 3.87 Å and 1 Tl at 3.65 Å [1 more Te at 4.28 Å]. Tl2 has 8 Te at 3.38 to 4.04 Å and 1 Tl at 3.65 Å [1 more Te at 4.31 Å]. Te1 has 2 Te at 2.79 and 2.94 Å (97° apart) and 4 Tl at 3.45 to 3.80 Å. Te2 has 2 Te at 2.94 and 3.16 Å and 6 Tl at 3.35 to 3.87 Å. Te3 has 2 Te at 2.79 and 3.16 Å and 5 Tl at 3.38 to 4.04 Å.", "DFT ends in this structure both from the starting structure and from a learned potential's guess.", "Formation energy: −0.215 eV per atom, from hcp Tl (space group P6_3/mmc) and trigonal Te (space group P3_121).", "Magnetism: no moments.", "r²SCAN had relaxed the crystal to 36.59 Å³ per atom.", "Band gap (r²SCANh): 1.05 eV, indirect, from a point near k = (0.42, 0, −0.53) to a point near k = (0, 0.42, 0). The least direct gap is 1.37 eV, at a point near k = (0.04, 0.54, 0). Spin–orbit coupling, which is left out, may narrow this gap. In our tests on 202 insulators with thallium, pooled over methods from PBE and r²SCAN to hybrids and G₀W₀, it took 0.15 eV off the gap in the median, and up to 1.0. On this structure r²SCAN's gap is 0.69 eV, and its least direct gap is 0.95 eV. Here k is in the reciprocal axes of the conventional cell."]}, "run_times": {"this_calculation": ["r²SCAN single point, 4 runs (10 atoms): from 9 s (30 k-points) to 21 s (144 k-points) on 4 vCPUs (AMD EPYC), summing to 69 s.", "r²SCAN relaxation, 4 runs (10 atoms): from 5 s (36 k-points, 2 steps) to 46 s (63 k-points, 11 steps) on 16 vCPUs, summing to 68 s.", "r²SCANh relaxation (10 atoms, 30 k-points, 10 steps): 90 s on 16 vCPUs (AMD EPYC).", "r²SCAN single point with band energies (10 atoms, 60 k-points, bands at 115 k-points): 15 s on 16 vCPUs (AMD EPYC).", "r²SCAN single point with band energies, 2 runs (10 atoms, 60 k-points): 17 s (bands at 30 k-points) and 18 s (bands at 39 k-points) on 4 vCPUs (AMD EPYC).", "r²SCANh single point (10 atoms, 48 k-points): 21 s on 16 vCPUs (AMD EPYC).", "r²SCANh single point with band energies (10 atoms, 48 k-points, bands at 6 k-points): 57 s on 16 vCPUs (AMD EPYC).", "Together these used 74 vCPU-minutes."]}}